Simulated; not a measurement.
{"formula": "BaAg2PuCl8", "space_group": "P-1", "property": "magnetic ground state among collinear orders", "method": {"name": "r²SCAN+U (U = 1 eV on Pu)", "program": "dft", "known_error": "Our tests don't give its error for the magnetic order of a compound of Np or Pu, and it can choose the wrong order, or give one to a crystal that really has none."}, "notes": ["The moments are spins alone, and a site's is that within a sphere whose radius is about 0.4 of its atom's shortest bond.", "A label such as Cl3 counts that element's sites, in the structure's order.", "The values with spin–orbit coupling rest on a further run, with no atom moved and the spins started along c. All the others leave it out. A small change in an actinide's spin doesn't show that the coupling matters little.", "The moments on plutonium are the spins alone, without the orbital moment, which opposes the spin and is usually as large or larger. The real moments on plutonium, and their order, may be quite different, or they may vanish."], "caution": "Some of these results are doubtful; see the notes after them.", "structure": {"cell": {"a": 6.308, "b": 6.807, "c": 9.116, "alpha": 111.45, "beta": 91.66, "gamma": 98.49}, "sites": [["Ag", "2i", 0.4703, 0.3043, 0.7974], ["Ba", "1a", 0, 0, 0], ["Pu", "1b", 0, 0, 0.5], ["Cl", "2i", 0.0871, 0.7363, 0.2176], ["Cl", "2i", 0.1357, 0.7876, 0.6598], ["Cl", "2i", 0.3713, 0.2346, 0.5166], ["Cl", "2i", 0.4521, 0.2665, 0.0598]], "relaxed_in": "r²SCAN+U (U = 1 eV on Pu)", "starting_structure": "a calculated one from the Alexandria database"}, "values": {"magnetic_order": "ferromagnetic", "kind_of_order_is_decided_in_this_method": false, "net_moment_μB_per_formula_unit": 4.0, "magnetisation_T": 0.13, "site_moments_μB": {"Pu": 3.92, "Cl3": -0.03}, "with_spin_orbit": {"sizes_of_spin_moments_μB": {"Pu": 3.72}, "net_spin_moment_μB_per_formula_unit": 3.85}, "without_it_on_the_same_k_points": {"sizes_of_spin_moments_μB": {"Pu": 3.92}, "net_spin_moment_μB_per_formula_unit": 4.0}, "list_of_orders": [{"order": "spins opposed in none of the Pu–Pu pairs at 6.31 Å, none at 6.81 Å and all at 9.12 Å", "energy_meV_per_magnetic_atom": 0.0}, {"order": "parallel spins", "energy_meV_per_magnetic_atom": 0}, {"order": "spins opposed in none of the Pu–Pu pairs at 6.31 Å, all at 6.81 Å and all at 9.12 Å", "energy_meV_per_magnetic_atom": 0.0}, {"order": "spins opposed in none of the Pu–Pu pairs at 6.31 Å, all at 6.81 Å and none at 9.12 Å", "energy_meV_per_magnetic_atom": 0.2}, {"order": "spins opposed in all of the Pu–Pu pairs at 6.31 Å, all at 6.81 Å and none at 9.12 Å", "energy_meV_per_magnetic_atom": 0.4}]}, "ground_state": {"method": "r²SCAN+U", "program": "dft", "energy_above_hull_meV_per_atom": 53}, "notes_on_the_results": {"notes": ["By their coarse meshes of k-points, the list's energies can be several meV off.", "The lowest orders that were compared lie within 1 meV per magnetic atom of each other, so in this method the crystal would order only below about 10 K, if at all, unless other pairs of spins couple more strongly.", "The magnetic order is undecided, since the lowest states are too close to rank with confidence. One of them has opposed spins and no net moment, and the values are for another.", "This is the lowest state found from 12 collinear starts. The list's distances and energies, per Pu, are from rougher runs with fewer k-points, on the structure relaxed from parallel spins. With the full k-points, and relaxed only where that promised a gain, the best other state lies within 0.1 meV per Pu of it. The list leaves out further states, from +0.5 up.", "The electrons with a U may settle in several states, and this is the lowest that a search found in this cell."]}}